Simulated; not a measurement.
{"formula": "Cd3Zn2TeSe4", "space_group": "Imm2", "property": "phonon spectrum", "method": {"name": "harmonic phonons by finite displacements in r²SCAN+rVV10", "program": "The DFT code for the forces and phonopy 4.13 for the dynamical matrices, with our own scripts for the force constants, their interpolation and the sums", "known_error": "In our tests of r²SCAN on insulators without moments, the highest optical frequency at Γ, without any longitudinal shift, was typically 1.3% from the measured one (91 crystals) and the entropy at 298 K 1.2% (62), with nine in ten within about 6 and 4%, but one soft polar mode was 30% too low. Those tests had phonopy's usual interpolation, and not this one, which hasn't been tested against measurement. It's least sure for the softest sound waves, which it can make too stiff or too soft, and so for the displacements, above all in layers, chains or molecules."}, "notes": ["The force constants are from frozen waves at 5 distinct wavevectors, on a superlattice that is at least 8 Å across.", "The LO–TO splitting is from Born charges and ε∞ found by perturbation theory with r²SCAN.", "The optical frequencies at Γ are without the shift of the longitudinal modes.", "On a superlattice under 10 Å across the displacements may be off by 5% or more, since it has few of the long waves on which they rest.", "The sums over the modes are given whether or not the crystal survives to each temperature, and leave out anharmonicity and thermal expansion.", "An instability between the calculated wavevectors could be missed, as could a weak one to a uniform strain.", "The Debye temperature is that of a Debye spectrum with the same mean frequency, and can lie far from the usual one, which rests on the sound waves.", "Wavevectors q are in the reciprocal axes of the conventional cell. After ≡ comes the shortest equivalent one.", "The values leave out spin–orbit coupling.", "The remaining notes are on the crystal's structure and ground state.", "Without spin–orbit coupling, a narrow gap in r²SCAN+rVV10 of a compound of Sb, Te, Hg or Tl can be too wide as well as too narrow."], "structure": {"cell": {"a": 4.215, "b": 21.477, "c": 5.929}, "sites": [["Cd", "2a", 0, 0, 0], ["Cd", "4d", 0, 0.3863, 0.0332], ["Zn", "4d", 0, 0.2042, 0.0311], ["Te", "2b", 0, 0.5, 0.804], ["Se", "4d", 0, 0.1101, 0.8001], ["Se", "4d", 0, 0.2904, 0.7558]], "relaxed_in": "r²SCAN+rVV10", "starting_structure": "a calculated one, made by putting other elements into a structure from the Materials Project or the Crystallography Open Database and relaxing it with the learned potential PET-OMat"}, "values": {"has_imaginary_modes": false, "highest_frequency_cm-1": 230, "optical_frequencies_at_gamma_cm-1": [29, 35, 45, 48, 52, 63, 66, 76, 106, 106, 135, 149, 151, 158, 165, 167, 175, 177, 184, 184, 185, 188, 189, 203, 204, 211, 220], "highest_longitudinal_frequency_at_gamma_cm-1": 230, "frequencies_at_zone_boundary_cm-1": {"q = (0, 0, 1) ≡ (0, 1, 0)": [20, 21, 31, 32, 33, 43, 47, 59, 62, 63, 71, 76, 126, 137, 147, 149, 165, 166, 173, 176, 176, 179, 185, 188, 189, 189, 203, 209, 224, 226], "q = (0, 1/2, 1/2)": [25, 33, 34, 37, 38, 45, 49, 54, 54, 55, 98, 100, 118, 128, 142, 149, 156, 160, 177, 177, 180, 182, 186, 186, 189, 194, 206, 209, 216, 219], "q = (1/2, 0, 1/2)": [34, 35, 37, 46, 49, 54, 65, 65, 77, 77, 112, 123, 140, 145, 155, 160, 161, 164, 171, 172, 179, 184, 187, 189, 192, 192, 201, 202, 207, 210], "q = (1/2, 1/2, 0)": [35, 38, 41, 41, 48, 54, 60, 61, 76, 77, 112, 119, 137, 143, 156, 158, 162, 164, 179, 181, 182, 186, 187, 189, 191, 195, 202, 203, 207, 209]}, "dispersion_cm-1": {"(ζ, 0, 0)": {"ζ = 0": [0, 0, 0, 29, 35, 45, 48, 52, 63, 66, 76, 106, 106, 135, 151, 153, 158, 165, 167, 175, 183, 184, 184, 188, 189, 203, 204, 211, 215, 220], "ζ = 1/2*": [36, 37, 41, 41, 49, 54, 60, 61, 76, 77, 112, 119, 134, 149, 153, 157, 161, 164, 180, 180, 184, 186, 187, 188, 191, 195, 202, 203, 207, 209], "ζ = 1": [20, 21, 31, 32, 33, 43, 47, 59, 62, 63, 71, 76, 126, 137, 147, 149, 165, 166, 173, 176, 176, 179, 185, 188, 189, 189, 203, 209, 224, 226]}, "(0, ζ, 0)": {"ζ = 0": [0, 0, 0, 29, 35, 45, 48, 52, 63, 66, 76, 106, 106, 135, 149, 151, 163, 166, 167, 175, 177, 184, 185, 188, 189, 191, 204, 209, 220, 229], "ζ = 1/2*": [11, 17, 27, 31, 34, 42, 46, 49, 63, 68, 77, 87, 119, 136, 149, 149, 163, 166, 170, 176, 176, 182, 185, 188, 189, 190, 203, 209, 222, 228], "ζ = 1": [20, 21, 31, 32, 33, 43, 47, 59, 62, 63, 71, 76, 126, 137, 147, 149, 165, 166, 173, 176, 176, 179, 185, 188, 189, 189, 203, 209, 224, 226]}, "(0, 0, ζ)": {"ζ = 0": [0, 0, 0, 29, 35, 45, 48, 52, 63, 66, 76, 106, 106, 135, 149, 153, 158, 165, 170, 175, 177, 184, 185, 188, 189, 200, 203, 209, 211, 230], "ζ = 1/2*": [25, 34, 35, 36, 37, 44, 50, 54, 54, 55, 96, 106, 110, 136, 138, 149, 156, 160, 177, 177, 180, 182, 186, 186, 189, 194, 206, 208, 216, 219], "ζ = 1": [20, 21, 31, 32, 33, 43, 47, 59, 62, 63, 71, 76, 126, 137, 147, 149, 165, 166, 173, 176, 176, 179, 185, 188, 189, 189, 203, 209, 224, 226]}}, "density_of_states": {"bin_width_cm-1": 20, "percent_of_modes": [0, 11, 12, 9, 3, 4, 6, 11, 11, 19, 12, 1]}, "mean_frequency_cm-1": 130, "mean_frequency_by_element_cm-1": {"Cd": 101, "Zn": 139, "Te": 112, "Se": 152}, "debye_temperature_of_the_mean_frequency_K": 249, "widest_gap_cm-1": 0, "zero_point_energy_meV_per_atom": 24.2, "vibrational_free_energy_meV_per_atom": {"50 K": 23, "100 K": 16, "200 K": -10, "298 K": -48, "600 K": -207, "1000 K": -478}, "vibrational_entropy_J_per_K_mol_atoms": {"50 K": 7.6, "100 K": 17.6, "200 K": 32.1, "298 K": 41.5, "600 K": 58.5, "1000 K": 71.2}, "isochoric_heat_capacity_J_per_K_mol_atoms": {"50 K": 10.4, "100 K": 18.3, "200 K": 22.9, "298 K": 24.0, "600 K": 24.7, "1000 K": 24.9}, "isochoric_specific_heat_at_298_K_J_per_g_K": 0.263, "mean_on_site_force_constant_N_per_m": {"Cd": 91, "Zn": 88, "Te": 119, "Se": 124}, "rms_displacement_along_one_axis_at_298_K_Å": {"Cd": 0.149, "Zn": 0.126, "Te": 0.138, "Se": 0.118}, "rms_displacement_along_one_axis_at_0_K_Å": {"Cd": 0.048, "Zn": 0.05, "Te": 0.043, "Se": 0.045}, "rms_displacement_by_axis_at_298_K_Å": {"Cd": {"a": 0.15, "b": 0.141, "c": 0.156}, "Zn": {"a": 0.127, "b": 0.125, "c": 0.126}, "Te": {"a": 0.144, "b": 0.122, "c": 0.146}, "Se": {"a": 0.117, "b": 0.114, "c": 0.122}}}, "ground_state": {"method": "r²SCAN+rVV10", "program": "dft", "energy_above_hull_meV_per_atom": 29, "magnetic_order": "none"}, "notes_on_the_results": {"notes": ["For the interpolation, each force constant, apart from the dipoles' part, which is summed by Ewald's method, is shared among its pair's periodic images, with weights that fall as the seventh power of their distance, and the shares are then adjusted to meet Born and Huang's conditions of rotational invariance and zero stress. That leaves the modes at the superlattice's own wavevectors as they were calculated.", "The zone's boundary is listed only where a wave doubles the cell. The softest mode there has 51% of its kinetic energy on Cd, 34% on Te and 13% on Se, and moves the atoms mostly along a.", "The spectrum has no gap wider than 6 cm⁻¹.", "The dispersion's lines are in the reciprocal axes of the conventional cell, and run from Γ up to the wave that doubles the primitive cell. A point with * is interpolated, which is least sure for the lowest branches, and can make a real mode imaginary, or an imaginary one real. At ζ = 0 the longitudinal modes have their shift for that direction. On a superlattice under 10 Å across, a low mode with * can be off by half or more, as one was in our test of HfVGe."]}, "run_times": {"this_property": ["r²SCAN+rVV10 single point (10 atoms, 200 k-points): 54 s on 4 vCPUs (AMD EPYC).", "r²SCAN+rVV10 single point, 81 runs: from 21 s (10 atoms, 200 k-points) to 85 s (20 atoms, 100 k-points) on 16 vCPUs (AMD EPYC), summing to 72 min.", "r²SCAN DFPT permittivity and Born charges with their ground state (10 atoms, 80 k-points, further k-points of its own for the field's response): 2.6 min on 4 vCPUs (Intel Xeon 6975P-C).", "phonopy, phonon spectrum and thermal properties from given force constants (10 atoms): 4 s on 4 vCPUs (AMD EPYC).", "phonopy, phonon spectrum and thermal properties from given force constants (10 atoms): 19 s on 1 vCPU (Intel Xeon).", "phonopy, phonon density of states from given force constants (10 atoms): 7 s on 1 vCPU (Intel Xeon).", "phonopy, phonon dispersion from given force constants (10 atoms): 1 s on 1 vCPU (Intel Xeon).", "Together these used 19 vCPU-hours."]}}